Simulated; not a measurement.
{"material": "monolayer MoS₂ on HfN(100)", "family": "contacts to monolayer semiconductors", "design": {"channel": "MoS2", "contact": "HfN", "face": null}, "system": "monolayer MoS₂ on HfN(100)", "channel": "MoS₂", "contact": "HfN", "contact_structure": "rock salt", "contact_face": "(100)", "method": "One unstrained sheet on a slab of the contact, relaxed in r²SCAN+rVV10 by our DFT code, with 0.1 eV of Gaussian smearing, from a structure that the learned potential PET-MAD had chosen and relaxed. The free sheet's HSE06 band edges, with spin–orbit shifts from r²SCAN in VASP, are placed by the electrostatic potential at the sheet's innermost atoms. The values are the cells' weighted mean.", "check_against_measurements": {"summary": "Against published spectra of 18 monolayers on clean conductors (such as those of Bruix et al.), hole barriers were 0.20 eV off (root mean square, and 0.64 at worst), and the change from one channel to another 0.13 eV off, while three monolayer transistors' electron barriers (Xing et al. and Liu et al.) were 0.16 to 0.63 eV under the calculated ones. The change from one contact to another is much less sure: in those spectra it was 0.23 eV off, no better than predicting no change (0.20), and in devices, mostly of thicker flakes that were calculated as one sheet, it was 0.34 eV off against 0.42, a gain that rests on one laboratory's series, with only 5 of 14 large calculated changes measured at half their size or more. One more measured contact gave no result, as its relaxation didn't settle. A later comparison, with one spectrum each of MoSSe, WSSe, PtTe₂, phosphorene, arsenene and PbI₂ (such as that of Sakano et al.), was worse: their hole barriers were 0.38 eV off (0.73 for phosphorene), and a change of channel 0.41 eV, against 0.73 for predicting none. Beyond those, only the dichalcogenides of Mo and W, PtSe₂, InSe and GaSe were compared. The other properties, the metallic compounds and most of the other contacts weren't.", "properties": {"electron barrier": {"bar": "missed, with an error of 0.23 eV in a change of contact in spectra, against 0.20 for predicting no change, though it met the bar in devices and, over all the spectra, for a change of channel", "least_change_taken_as_resolved": "0.45 eV"}, "hole barrier": {"bar": "missed, with an error of 0.23 eV in a change of contact in spectra, against 0.20 for predicting no change, though it met the bar in devices and, over all the spectra, for a change of channel", "least_change_taken_as_resolved": "0.45 eV"}}, "failed": {"a barrier's change between two contacts, against spectra": "an error in a change of 0.23 eV, against a bar of 0.40 and 0.20 for predicting no change, though it beat that against devices"}}, "limits": "This is an ideal, clean and static contact to an undoped sheet, unlike a metal that is evaporated straight onto one. The free sheet's edges are moved rigidly, which leaves out the contact's screening of the gap and the mixing of their states. Barriers read from transistors can be far lower. Only pure Fe, Co and Ni have spin, and no charge density wave is looked for, though a contact's free top layer can relax into one. The sheet can shift one thin slab's work function by up to about 0.3 eV.", "caution": "Some of these results are doubtful; see the notes after them.", "definitions": "The electron barrier is the sheet's conduction edge less the Fermi level, and the hole barrier the Fermi level less its valence edge. The spacing is between the two facing planes of atoms. The work of separation parts the two without letting either relax.", "free_sheet": {"structure": "2H", "lattice_A": [3.172, 3.172], "ionisation_energy_eV": 6.305, "electron_affinity_eV": 4.228}, "values": {"electron_barrier_eV": 0.335, "hole_barrier_eV": 1.743, "work_function_of_slab_underside_eV": 2.245, "vacuum_level_change_on_adding_sheet_eV": 2.328, "rigid_work_of_separation_J_per_m2": 1.505, "spacing_between_outer_planes_A": 2.77}, "cells": [{"contact_thickness": "4 planes", "contact_strains": [-0.0063, -0.0165], "area_A2": 69.72, "weight": 0.5, "values": {"electron_barrier_eV": 0.363, "hole_barrier_eV": 1.715, "work_function_of_slab_underside_eV": 2.225, "vacuum_level_change_on_adding_sheet_eV": 2.385, "rigid_work_of_separation_J_per_m2": 1.564, "spacing_between_outer_planes_A": 2.751}, "largest_force_eV_per_A": 0.031, "structure_from_learned_potential": {"cell_A": [[3.172, 0.0, 0.0], [0.0, 21.978, 0.0], [0.0, 0.0, 27.143]], "symbols": ["Mo", "S", "S", "Mo", "S", "S", "Mo", "S", "S", "Mo", "S", "S", "Mo", "S", "S", "Mo", "S", "S", "Mo", "S", "S", "Mo", "S", "S", "Hf", "Hf", "Hf", "Hf", "Hf", "Hf", "Hf", "N", "N", "N", "N", "N", "N", "N", "Hf", "Hf", "Hf", "Hf", "Hf", "Hf", "Hf", "N", "N", "N", "N", "N", "N", "N", "Hf", "Hf", "Hf", "Hf", "Hf", "Hf", "Hf", "N", "N", "N", "N", "N", "N", "N", "Hf", "Hf", "Hf", "Hf", "Hf", "Hf", "Hf", "N", "N", "N", "N", "N", "N", "N"], "positions_A": [[2.286, 20.033, 18.06], [2.343, 21.882, 19.621], [2.385, 21.912, 16.533], [3.939, 22.851, 18.084], [3.879, 24.609, 19.726], [3.838, 24.785, 16.606], [2.281, 25.621, 18.216], [2.327, 27.316, 19.936], [2.358, 27.576, 16.819], [3.922, 28.344, 18.443], [3.895, 30.078, 20.129], [3.878, 30.242, 17.002], [2.305, 31.047, 18.595], [2.32, 32.896, 20.143], [2.338, 32.821, 17.024], [3.908, 33.76, 18.539], [3.89, 35.686, 19.963], [3.861, 35.428, 16.836], [2.301, 36.463, 18.312], [2.341, 38.4, 19.747], [2.382, 38.173, 16.636], [3.934, 39.219, 18.132], [3.881, 41.118, 19.634], [3.841, 41.02, 16.536], [0.038, 18.846, 13.886], [-0.039, 15.716, 13.894], [0.027, 12.575, 13.886], [0.008, 9.414, 13.873], [-0.032, 6.26, 13.882], [0.045, 3.122, 13.893], [-0.04, -0.007, 13.885], [1.591, 20.41, 13.844], [1.58, 17.283, 13.856], [1.595, 14.145, 13.889], [1.588, 10.994, 13.9], [1.59, 7.837, 13.896], [1.588, 4.69, 13.886], [1.59, 1.556, 13.856], [1.586, 20.408, 11.589], [1.586, 17.269, 11.589], [1.586, 14.129, 11.589], [1.586, 10.989, 11.589], [1.586, 7.849, 11.589], [1.586, 4.71, 11.589], [1.586, 1.57, 11.589], [0.0, 0.0, 11.72], [0.0, 18.838, 11.72], [0.0, 15.699, 11.72], [0.0, 12.559, 11.72], [0.0, 9.419, 11.72], [0.0, 6.28, 11.72], [0.0, 3.14, 11.72], [0.0, 0.0, 9.396], [0.0, 18.838, 9.396], [0.0, 15.699, 9.396], [0.0, 12.559, 9.396], [0.0, 9.419, 9.396], [0.0, 6.28, 9.396], [0.0, 3.14, 9.396], [1.586, 1.57, 9.309], [1.586, 20.408, 9.309], [1.586, 17.269, 9.309], [1.586, 14.129, 9.309], [1.586, 10.989, 9.309], [1.586, 7.849, 9.309], [1.586, 4.71, 9.309], [1.586, 1.57, 7.192], [1.586, 20.408, 7.192], [1.586, 17.269, 7.192], [1.586, 14.129, 7.192], [1.586, 10.989, 7.192], [1.586, 7.849, 7.192], [1.586, 4.71, 7.192], [0.0, 3.14, 7.0], [0.0, 0.0, 7.0], [0.0, 18.838, 7.0], [0.0, 15.699, 7.0], [0.0, 12.559, 7.0], [0.0, 9.419, 7.0], [0.0, 6.28, 7.0]]}, "structure_after_dft": {"cell_A": [[3.172, 0.0, 0.0], [0.0, 21.978, 0.0], [0.0, 0.0, 27.143]], "symbols": ["Mo", "S", "S", "Mo", "S", "S", "Mo", "S", "S", "Mo", "S", "S", "Mo", "S", "S", "Mo", "S", "S", "Mo", "S", "S", "Mo", "S", "S", "Hf", "Hf", "Hf", "Hf", "Hf", "Hf", "Hf", "N", "N", "N", "N", "N", "N", "N", "Hf", "Hf", "Hf", "Hf", "Hf", "Hf", "Hf", "N", "N", "N", "N", "N", "N", "N", "Hf", "Hf", "Hf", "Hf", "Hf", "Hf", "Hf", "N", "N", "N", "N", "N", "N", "N", "Hf", "Hf", "Hf", "Hf", "Hf", "Hf", "Hf", "N", "N", "N", "N", "N", "N", "N"], "positions_A": [[2.319, 19.956, 18.106], [2.427, 21.867, 19.611], [2.463, 21.881, 16.571], [4.017, 22.905, 18.11], [3.933, 24.651, 19.732], [3.895, 24.763, 16.557], [2.337, 25.6, 18.188], [2.393, 27.354, 19.834], [2.427, 27.552, 16.708], [3.98, 28.378, 18.344], [3.927, 30.099, 20.014], [3.9, 30.255, 16.842], [2.334, 31.048, 18.476], [2.361, 32.886, 20.024], [2.382, 32.833, 16.885], [3.946, 33.77, 18.434], [3.912, 35.66, 19.892], [3.873, 35.428, 16.701], [2.322, 36.434, 18.266], [2.39, 38.356, 19.726], [2.431, 38.189, 16.607], [3.98, 39.231, 18.149], [3.916, 41.09, 19.683], [3.877, 41.012, 16.537], [0.026, 18.852, 13.958], [-0.035, 15.723, 13.976], [0.028, 12.58, 13.992], [0.015, 9.41, 13.964], [-0.031, 6.253, 13.973], [0.026, 3.123, 13.97], [-0.023, -0.003, 13.972], [1.59, 20.414, 13.867], [1.577, 17.288, 13.864], [1.594, 14.152, 13.88], [1.586, 10.989, 13.899], [1.591, 7.831, 13.896], [1.58, 4.689, 13.879], [1.588, 1.554, 13.866], [1.586, 20.408, 11.629], [1.586, 17.269, 11.629], [1.586, 14.129, 11.629], [1.586, 10.989, 11.629], [1.586, 7.849, 11.629], [1.586, 4.71, 11.629], [1.586, 1.57, 11.629], [0.0, 0.0, 11.79], [0.0, 18.838, 11.79], [0.0, 15.699, 11.79], [0.0, 12.559, 11.79], [0.0, 9.419, 11.79], [0.0, 6.28, 11.79], [0.0, 3.14, 11.79], [0.0, 0.0, 9.47], [0.0, 18.838, 9.47], [0.0, 15.699, 9.47], [0.0, 12.559, 9.47], [0.0, 9.419, 9.47], [0.0, 6.28, 9.47], [0.0, 3.14, 9.47], [1.586, 1.57, 9.348], [1.586, 20.408, 9.348], [1.586, 17.269, 9.348], [1.586, 14.129, 9.348], [1.586, 10.989, 9.348], [1.586, 7.849, 9.348], [1.586, 4.71, 9.348], [1.586, 1.57, 7.256], [1.586, 20.408, 7.256], [1.586, 17.269, 7.256], [1.586, 14.129, 7.256], [1.586, 10.989, 7.256], [1.586, 7.849, 7.256], [1.586, 4.71, 7.256], [0.0, 3.14, 7.088], [0.0, 0.0, 7.088], [0.0, 18.838, 7.088], [0.0, 15.699, 7.088], [0.0, 12.559, 7.088], [0.0, 9.419, 7.088], [0.0, 6.28, 7.088]]}}, {"contact_thickness": "5 planes", "contact_strains": [-0.0063, -0.0165], "area_A2": 69.72, "weight": 0.5, "values": {"electron_barrier_eV": 0.306, "hole_barrier_eV": 1.771, "work_function_of_slab_underside_eV": 2.266, "vacuum_level_change_on_adding_sheet_eV": 2.272, "rigid_work_of_separation_J_per_m2": 1.446, "spacing_between_outer_planes_A": 2.789}, "largest_force_eV_per_A": 0.022, "structure_from_learned_potential": {"cell_A": [[3.172, 0.0, 0.0], [0.0, 21.978, 0.0], [0.0, 0.0, 29.457]], "symbols": ["Mo", "S", "S", "Mo", "S", "S", "Mo", "S", "S", "Mo", "S", "S", "Mo", "S", "S", "Mo", "S", "S", "Mo", "S", "S", "Mo", "S", "S", "Hf", "Hf", "Hf", "Hf", "Hf", "Hf", "Hf", "N", "N", "N", "N", "N", "N", "N", "Hf", "Hf", "Hf", "Hf", "Hf", "Hf", "Hf", "N", "N", "N", "N", "N", "N", "N", "Hf", "Hf", "Hf", "Hf", "Hf", "Hf", "Hf", "N", "N", "N", "N", "N", "N", "N", "Hf", "Hf", "Hf", "Hf", "Hf", "Hf", "Hf", "N", "N", "N", "N", "N", "N", "N", "Hf", "Hf", "Hf", "Hf", "Hf", "Hf", "Hf", "N", "N", "N", "N", "N", "N", "N"], "positions_A": [[2.324, 5.96, 20.897], [2.341, 7.801, 22.457], [2.359, 7.743, 19.337], [3.93, 8.672, 20.857], [3.914, 10.599, 22.28], [3.887, 10.339, 19.157], [2.327, 11.375, 20.628], [2.367, 13.315, 22.054], [2.408, 13.072, 18.94], [3.96, 14.124, 20.431], [3.907, 16.029, 21.926], [3.863, 15.917, 18.829], [2.31, 16.915, 20.349], [2.367, 18.769, 21.905], [2.411, 18.791, 18.819], [3.962, 19.735, 20.366], [3.897, 21.498, 22.003], [3.854, 21.668, 18.888], [2.298, 22.51, 20.495], [2.346, 24.203, 22.216], [2.378, 24.469, 19.098], [3.941, 25.235, 20.726], [3.914, 26.958, 22.423], [3.897, 27.142, 19.299], [-0.042, 18.833, 16.174], [0.041, 15.708, 16.176], [-0.039, 12.577, 16.184], [0.026, 9.435, 16.17], [0.01, 6.273, 16.158], [-0.035, 3.12, 16.17], [0.046, -0.016, 16.182], [1.59, 20.396, 16.154], [1.591, 17.272, 16.145], [1.581, 14.144, 16.157], [1.595, 11.005, 16.197], [1.589, 7.853, 16.207], [1.589, 4.696, 16.201], [1.588, 1.55, 16.188], [1.586, 20.408, 13.899], [1.586, 17.269, 13.899], [1.586, 14.129, 13.899], [1.586, 10.989, 13.899], [1.586, 7.849, 13.899], [1.586, 4.71, 13.899], [1.586, 1.57, 13.899], [0.0, 0.0, 13.984], [0.0, 18.838, 13.984], [0.0, 15.699, 13.984], [0.0, 12.559, 13.984], [0.0, 9.419, 13.984], [0.0, 6.28, 13.984], [0.0, 3.14, 13.984], [0.0, 0.0, 11.668], [0.0, 18.838, 11.668], [0.0, 15.699, 11.668], [0.0, 12.559, 11.668], [0.0, 9.419, 11.668], [0.0, 6.28, 11.668], [0.0, 3.14, 11.668], [1.586, 1.57, 11.63], [1.586, 20.408, 11.63], [1.586, 17.269, 11.63], [1.586, 14.129, 11.63], [1.586, 10.989, 11.63], [1.586, 7.849, 11.63], [1.586, 4.71, 11.63], [1.586, 1.57, 9.383], [1.586, 20.408, 9.383], [1.586, 17.269, 9.383], [1.586, 14.129, 9.383], [1.586, 10.989, 9.383], [1.586, 7.849, 9.383], [1.586, 4.71, 9.383], [0.0, 3.14, 9.379], [0.0, 0.0, 9.379], [0.0, 18.838, 9.379], [0.0, 15.699, 9.379], [0.0, 12.559, 9.379], [0.0, 9.419, 9.379], [0.0, 6.28, 9.379], [0.0, 3.14, 7.216], [0.0, 0.0, 7.216], [0.0, 18.838, 7.216], [0.0, 15.699, 7.216], [0.0, 12.559, 7.216], [0.0, 9.419, 7.216], [0.0, 6.28, 7.216], [1.586, 4.71, 7.0], [1.586, 1.57, 7.0], [1.586, 20.408, 7.0], [1.586, 17.269, 7.0], [1.586, 14.129, 7.0], [1.586, 10.989, 7.0], [1.586, 7.849, 7.0]]}, "structure_after_dft": {"cell_A": [[3.172, 0.0, 0.0], [0.0, 21.978, 0.0], [0.0, 0.0, 29.457]], "symbols": ["Mo", "S", "S", "Mo", "S", "S", "Mo", "S", "S", "Mo", "S", "S", "Mo", "S", "S", "Mo", "S", "S", "Mo", "S", "S", "Mo", "S", "S", "Hf", "Hf", "Hf", "Hf", "Hf", "Hf", "Hf", "N", "N", "N", "N", "N", "N", "N", "Hf", "Hf", "Hf", "Hf", "Hf", "Hf", "Hf", "N", "N", "N", "N", "N", "N", "N", "Hf", "Hf", "Hf", "Hf", "Hf", "Hf", "Hf", "N", "N", "N", "N", "N", "N", "N", "Hf", "Hf", "Hf", "Hf", "Hf", "Hf", "Hf", "N", "N", "N", "N", "N", "N", "N", "Hf", "Hf", "Hf", "Hf", "Hf", "Hf", "Hf", "N", "N", "N", "N", "N", "N", "N"], "positions_A": [[2.337, 5.956, 20.811], [2.358, 7.784, 22.375], [2.371, 7.75, 19.245], [3.942, 8.674, 20.79], [3.917, 10.577, 22.23], [3.885, 10.333, 19.067], [2.33, 11.342, 20.594], [2.391, 13.283, 22.018], [2.434, 13.068, 18.913], [3.98, 14.136, 20.425], [3.911, 16.002, 21.941], [3.868, 15.899, 18.801], [2.312, 16.826, 20.356], [2.432, 18.745, 21.856], [2.477, 18.758, 18.836], [4.024, 19.795, 20.361], [3.928, 21.528, 21.992], [3.888, 21.662, 18.833], [2.33, 22.489, 20.457], [2.389, 24.223, 22.124], [2.422, 24.452, 19.012], [3.978, 25.263, 20.645], [3.93, 26.966, 22.337], [3.909, 27.156, 19.181], [-0.041, 18.835, 16.209], [0.042, 15.712, 16.196], [-0.042, 12.584, 16.208], [0.026, 9.437, 16.202], [0.015, 6.269, 16.186], [-0.038, 3.116, 16.202], [0.044, -0.015, 16.204], [1.59, 20.391, 16.176], [1.589, 17.273, 16.173], [1.58, 14.145, 16.178], [1.59, 11.009, 16.199], [1.589, 7.853, 16.216], [1.589, 4.693, 16.215], [1.583, 1.549, 16.192], [1.586, 20.408, 13.947], [1.586, 17.269, 13.947], [1.586, 14.129, 13.947], [1.586, 10.989, 13.947], [1.586, 7.849, 13.947], [1.586, 4.71, 13.947], [1.586, 1.57, 13.947], [0.0, 0.0, 13.972], [0.0, 18.838, 13.972], [0.0, 15.699, 13.972], [0.0, 12.559, 13.972], [0.0, 9.419, 13.972], [0.0, 6.28, 13.972], [0.0, 3.14, 13.972], [0.0, 0.0, 11.677], [0.0, 18.838, 11.677], [0.0, 15.699, 11.677], [0.0, 12.559, 11.677], [0.0, 9.419, 11.677], [0.0, 6.28, 11.677], [0.0, 3.14, 11.677], [1.586, 1.57, 11.677], [1.586, 20.408, 11.677], [1.586, 17.269, 11.677], [1.586, 14.129, 11.677], [1.586, 10.989, 11.677], [1.586, 7.849, 11.677], [1.586, 4.71, 11.677], [1.586, 1.57, 9.412], [1.586, 20.408, 9.412], [1.586, 17.269, 9.412], [1.586, 14.129, 9.412], [1.586, 10.989, 9.412], [1.586, 7.849, 9.412], [1.586, 4.71, 9.412], [0.0, 3.14, 9.423], [0.0, 0.0, 9.423], [0.0, 18.838, 9.423], [0.0, 15.699, 9.423], [0.0, 12.559, 9.423], [0.0, 9.419, 9.423], [0.0, 6.28, 9.423], [0.0, 3.14, 7.261], [0.0, 0.0, 7.261], [0.0, 18.838, 7.261], [0.0, 15.699, 7.261], [0.0, 12.559, 7.261], [0.0, 9.419, 7.261], [0.0, 6.28, 7.261], [1.586, 4.71, 7.057], [1.586, 1.57, 7.057], [1.586, 20.408, 7.057], [1.586, 17.269, 7.057], [1.586, 14.129, 7.057], [1.586, 10.989, 7.057], [1.586, 7.849, 7.057]]}}], "notes_on_the_results": {"notes": ["the sheet is chemically bound, by over 1 J/m², so mixed states may lie in its gap, and the barriers only say where the free sheet's edges would lie"]}, "run_times": ["starting structure from the learned potential PET-MAD, 2 runs (80 to 94 atoms): 59 to 63 s each on 16 vCPUs (AMD EPYC).", "r²SCAN+rVV10 relaxation in our DFT code, 2 runs (80 to 94 atoms): 1,875 to 3,252 s each on 16 vCPUs (AMD EPYC).", "r²SCAN+rVV10 single point in our DFT code, 2 runs (80 to 94 atoms): 187 to 203 s each on 60 vCPUs (AMD EPYC).", "r²SCAN+rVV10 single points on the whole and its two parts in our DFT code, 2 runs (80 to 94 atoms): 350 to 825 s each on 16 vCPUs (AMD EPYC)."]}